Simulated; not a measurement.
{"formula": "SrNi2P", "space_group": "R-3m", "property": "Bader charges", "method": {"name": "r²SCAN, with Bader's analysis of the density", "program": "our DFT code", "known_error": "In our tests on over 100 crystals, our DFT code's and VASP's mean charges of an element differed by 0.01 e in the median, and by about 0.3 e at most, in perchlorates, where our DFT code's match a calculation with all the electrons."}, "notes": ["A Bader charge is not an oxidation state: in a salt it's usually smaller, and in an alloy it also counts how the atoms share the space.", "Our own script averages the atoms' charges, and gives any maximum of the density on a bond between two like atoms of a non-metal or metalloid to those atoms.", "Electrons between the atoms, as in an electride, count as an atom's unless the density has a maximum there."], "structure": {"cell": {"a": 3.92, "c": 15.623}, "sites": [["Sr", "3a", 0, 0, 0], ["Ni", "6c", 0, 0, 0.1912], ["P", "3b", 0, 0, 0.5]], "relaxed_in": "r²SCAN", "starting_structure": "a calculated one from the Alexandria database"}, "values": {"mean_charges_e": {"Sr": 1.32, "Ni": -0.25, "P": -0.83}, "mean_basin_volumes_Å3": {"Sr": 19.4, "Ni": 15.0, "P": 19.9}}, "ground_state": {"method": "r²SCAN", "program": "our DFT code", "energy_above_hull_meV_per_atom": 134, "magnetic_order": "none"}, "run_times": {"this_property": ["Our DFT code, r²SCAN single point with Bader charges (4 atoms, 4,000 k-points): 24 s on 4 vCPUs (AMD EPYC)."]}}